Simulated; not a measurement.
{"formula": "Bi3(TeO6)(BO3)", "space_group": "P6_3", "property": "elastic stiffness", "method": {"name": "r²SCAN, from the stresses under strains of about 1% with the atoms relaxed, at 0 K", "program": "dft", "known_error": "In our tests of r²SCAN on semiconductors and insulators without moments, the bulk modulus was typically 6% from the measured one (167 crystals), and the shear modulus 4%, mostly too high (57)."}, "notes": ["The constants are the independent ones, in Voigt's notation, with x along a and y in the plane of a and b.", "The first three moduli are a polycrystal's, as Hill's means of Reuss's and Voigt's bounds, and they give the sound speeds and the Debye temperature. The hydrostatic bulk modulus is a single crystal's, in the limit of zero pressure. The minimum conductivity is Cahill's estimate of what vibrations alone would carry in the same solid fully disordered, at high temperature, and isn't the crystal's.", "An elastically stable crystal can still have unstable vibrations.", "The values leave out spin–orbit coupling.", "The remaining notes are on the crystal's structure and ground state.", "With spin–orbit coupling a gap in r²SCAN is usually too narrow, so it needn't be nearer the real one than the gap without."], "values": {"bulk_modulus_GPa": 70.1, "shear_modulus_GPa": 37.2, "young_modulus_GPa": 94.8, "poisson_ratio": 0.27, "elastically_stable": true, "elastic_constants_GPa": {"C11": 127, "C12": 37.5, "C13": 51.0, "C33": 99.7, "C44": 36.9}, "density_g_per_cm3": 7.67, "hydrostatic_bulk_modulus_GPa": 70.0, "bulk_modulus_bounds_GPa": [70.0, 70.2], "shear_modulus_bounds_GPa": [36.5, 37.9], "universal_anisotropy_index": 0.19, "bulk_over_shear_modulus": 1.88, "young_moduli_along_x_y_z_GPa": [99.1, 99.1, 68.0], "linear_compressibilities_along_x_y_z_per_TPa": [4.37, 4.37, 5.56], "longitudinal_sound_speed_km_per_s": 3.95, "transverse_sound_speed_km_per_s": 2.2, "mean_sound_speed_km_per_s": 2.45, "debye_temperature_K": 302, "minimum_lattice_thermal_conductivity_W_per_m_K": 0.8}, "structure": {"cell": {"a": 8.798, "c": 5.87}, "sites": [["Bi", "6c", 0.0491, 0.3466, 0], ["B", "2a", 0, 0, 0.1851], ["Te", "2b", "1/3", "2/3", 0.5275], ["O", "6c", 0.079, 0.1799, 0.6798], ["O", "6c", 0.1249, 0.5842, 0.7161], ["O", "6c", 0.2141, 0.7538, 0.3395]], "relaxed_in": "r²SCAN", "starting_structure": "a measured one from the Crystallography Open Database"}, "ground_state": {"method": "r²SCAN", "program": "dft", "energy_above_hull_meV_per_atom": 0, "magnetic_order": "none"}, "notes_on_the_results": {"notes": ["The remaining notes are on the crystal's structure and ground state.", "Without spin–orbit coupling, a wide gap in r²SCAN of an oxide of Bi is typically within about 10% of the measured edge of absorption."]}, "run_times": {"this_property": ["r²SCAN relaxation in a fixed cell for the elastic constants, 5 runs (28 atoms, 80 k-points): from 25 s (4 steps) to 3.4 min (7 steps) on 16 vCPUs, summing to 7.4 min."]}}